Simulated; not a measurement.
{"material": "amorphous SiO₂/largely crystalline HfO₂ with an oxide layer of 75% Li and 25% Eu", "family": "dipole layers between amorphous silica and largely crystalline hafnia", "design": {"dopant": "Li", "codopant": "Eu", "share": 25}, "added_cations_1e14_per_cm2": {"Eu": 1.81, "Li": 5.44}, "method": "Learned potentials made this structure. NEP89 quenched the two films, and PET-MAD relaxed them, and then, with every mass set to 25 u, melted the middle of the stack at 5000 K, held it at 3200 K for 4.5 ps, cooled it to 1400 K in 9 ps and then to 100 K, and relaxed it. r²SCAN in VASP at 420 eV (PAW, Γ point, dipole correction) then relaxed it for up to 12 steps, towards 0.12 eV/Å. Atoms tagged 0 stayed where the potentials put them, and those tagged 2 moved as one body. A threshold shift is the vacuum step of a blank, which is the same stack with a layer of HfO₂, less this stack's. The learned potential is poor for open 4f shells, so it melted Y in place of Eu, and only the DFT relaxation tells the two apart. There Eu is trivalent, with its 4f electrons held in the core, so their levels are left out of the gap. Our DFT code has no PAW file of Eu, Gd or Yb with 4f in the core, so VASP calculated these cells. The undoped ones are our DFT code's.", "check_against_measurements": "This method missed its check: for six elements, differences between mean shifts were 0.32 V off, where 0.25 was allowed and predicting no change gives 0.44. That supports a large change's direction, and not its size. The other quantities are unchecked. No measured shift was compared for Eu. No measured shift was compared for Li.", "limits": "There is no silicon channel, gate metal or fixed charge, and the layer was put at the interface by hand. The potentials have no explicit long-range electrostatics. PET-MAD's energies favour large dipoles more than r²SCAN's do, so it probably exaggerates differences between layers. The slab's free faces can set its gap. The melt's height is fixed by an assumed volume for each oxide, which the added thickness mostly repeats.", "note": "This is one small glass. Its step scatters from glass to glass by 0.6 to 1.2 V, depending on the layer, so only the mean of many is a prediction. A state's shares are of its weight inside VASP's PAW spheres, and another division would give other shares.", "zero_of_the_shifts": "The blank only adds HfO₂ to HfO₂, which should shift nothing, yet its vacuum step lies 0.26 ± 0.05 V from that of the stack with no layer, for an unknown cause. So the zero of these shifts is unsure by about that much, and those from the blank were mostly more negative than the measured ones.", "threshold_shift_of_all_cells_V": {"mean": -0.708, "standard_error": 0.075, "cells": 128, "mean_from_the_stack_with_no_layer": -0.443}, "r2SCAN": {"vacuum_step_hafnia_less_silica_eV": -2.138, "slab_gap_eV": 3.356, "highest_filled_state_shares": {"Si": 0.01, "O": 0.97, "Hf": 0.0, "Eu": 0.0, "Li": 0.02}, "lowest_empty_state_shares": {"Si": 0.0, "O": 0.14, "Hf": 0.86, "Eu": 0.0, "Li": 0.0}, "threshold_shift_V": 0.765, "largest_force_left_eV_per_angstrom": 0.096, "dopants": {"Eu": {"effective_coordination_number": 5.81, "oxygen_bond_angstrom": 2.316, "share_of_its_oxygens_on_Si": 0.33, "share_of_its_oxygens_on_Hf": 0.75}, "Li": {"effective_coordination_number": 2.86, "oxygen_bond_angstrom": 1.962, "share_of_its_oxygens_on_Si": 0.8, "share_of_its_oxygens_on_Hf": 0.4}}, "Si_O_Si_bridges": 42, "oxygens_on_one_Si": 12, "O_O_bonds": 0}, "structure_from_the_learned_potentials": {"cell_angstrom": [10.5, 10.5, 28.0], "elements": "Si Si Si O Si O Si O O O O Si Si Si Si O O Si O Si Si O O Si O Si O O Si O O Si O Si O Si Si O Si Si Si O O O O O O O O Si O O O O Si O O O O O O O O O O O O O O O O O O Hf Hf O O O O O O O O O Hf O O O O O O O O Hf O O O Hf O Hf O O Hf O Hf Hf Hf O O O Hf O O Hf Hf O O Hf O O Hf Hf O O O Hf Hf O O Hf Hf O Hf O O O O Hf Hf O O Hf O O Eu Li O O O O Li Li Li Li O Li Eu O", "tags": "10111100011101110101110110100110100001000111000001010100100100000101011121111211211122212221211122121122112222222211222211212111121121211212122111111111111111", "positions_angstrom": [[0.873, 8.093, 13.708], [4.583, 10.281, 6.305], [4.407, 6.261, 10.582], [0.85, 1.457, 11.449], [9.117, 8.913, 12.078], [8.363, 3.794, 10.266], [7.96, 3.932, 8.69], [3.571, 0.845, 5.547], [2.392, 4.998, 7.809], [4.789, 2.63, 13.857], [5.727, 6.946, 9.852], [6.025, 9.082, 12.935], [2.43, 1.911, 6.064], [4.48, 1.05, 13.531], [4.448, 3.395, 10.368], [2.862, 0.631, 9.923], [4.439, 0.126, 7.908], [0.585, 5.16, 13.574], [9.932, 1.533, 7.563], [8.805, 4.126, 11.785], [9.727, 1.255, 11.417], [4.791, 8.51, 12.102], [4.771, 2.489, 9.086], [2.428, 1.539, 11.196], [4.398, 4.859, 9.778], [3.667, 1.329, 8.709], [3.024, 6.853, 9.993], [2.744, 3.464, 5.636], [8.448, 7.494, 6.862], [7.47, 8.73, 12.121], [5.552, 3.186, 11.474], [3.612, 7.319, 6.592], [1.413, 6.559, 13.459], [7.721, 10.218, 6.123], [0.664, 5.128, 5.943], [2.115, 6.365, 8.64], [6.062, 6.389, 8.33], [9.215, 2.556, 12.268], [2.249, 4.91, 6.184], [8.604, 1.15, 8.417], [9.87, 1.815, 5.959], [2.927, 3.048, 10.913], [9.833, 8.494, 10.681], [8.556, 6.331, 10.244], [9.361, 3.34, 5.622], [0.924, 1.578, 5.494], [7.606, 2.42, 8.232], [9.434, 7.773, 8.14], [8.337, 8.736, 5.821], [9.733, 7.181, 9.633], [4.711, 6.505, 7.47], [5.821, 0.207, 13.198], [7.852, 10.403, 7.736], [9.388, 10.49, 12.35], [9.651, 4.77, 6.366], [9.295, 4.494, 7.938], [0.659, 6.411, 9.352], [6.132, 10.405, 5.778], [3.072, 6.178, 5.536], [7.604, 4.655, 12.745], [4.128, 8.732, 6.006], [7.008, 7.414, 7.556], [8.808, 6.131, 6.031], [6.715, 4.896, 8.32], [2.352, 7.602, 7.602], [9.74, 8.068, 13.333], [8.712, 0.802, 5.38], [0.937, 8.492, 15.295], [2.51, 1.845, 7.691], [9.082, 0.994, 9.961], [4.683, 5.852, 12.144], [10.136, 4.948, 12.256], [8.566, 1.618, 22.547], [3.257, 7.01, 18.425], [8.392, 10.348, 18.429], [10.182, 5.267, 14.953], [6.064, 8.342, 14.377], [8.536, 3.368, 20.592], [1.663, 3.694, 17.123], [9.532, 6.924, 16.883], [0.881, 8.604, 22.62], [4.447, 8.598, 19.022], [9.664, 5.093, 18.828], [4.12, 5.066, 18.762], [4.69, 5.106, 21.076], [8.569, 8.61, 22.556], [8.533, 10.357, 20.6], [9.724, 8.557, 18.959], [5.81, 3.359, 20.78], [3.32, 1.61, 22.559], [8.539, 6.868, 20.591], [4.494, 1.663, 18.971], [0.566, 6.862, 20.791], [3.157, 3.218, 18.463], [5.314, 5.066, 14.934], [2.039, 1.393, 18.208], [3.321, 8.601, 22.547], [7.28, 6.859, 22.173], [4.635, 10.418, 17.037], [9.946, 5.114, 21.078], [7.071, 6.599, 16.611], [6.838, 3.344, 16.897], [7.274, 3.363, 22.173], [3.287, 6.839, 20.599], [8.176, 6.845, 18.444], [3.377, 10.331, 18.52], [9.946, 8.609, 21.09], [3.28, 10.363, 20.602], [3.281, 3.35, 20.593], [3.319, 5.097, 22.553], [9.946, 1.611, 21.085], [0.879, 1.612, 22.615], [0.876, 5.112, 22.611], [7.277, 10.361, 22.181], [5.695, 4.346, 13.112], [4.303, 3.103, 16.848], [0.558, 3.361, 20.794], [2.031, 10.357, 22.19], [6.13, 8.607, 22.604], [0.559, 10.359, 20.807], [8.202, 3.4, 18.492], [5.693, 5.162, 16.89], [6.125, 5.11, 22.602], [0.985, 1.57, 15.282], [8.566, 5.118, 22.543], [0.123, 5.098, 16.95], [5.889, 1.57, 17.285], [9.555, 3.29, 16.931], [7.22, 0.15, 16.724], [2.029, 6.853, 22.183], [0.388, 8.42, 17.2], [3.373, 0.899, 12.327], [4.689, 1.611, 21.082], [10.012, 10.315, 17.081], [6.127, 1.616, 22.606], [7.045, 5.132, 18.69], [7.24, 8.624, 18.408], [4.697, 8.605, 21.08], [0.334, 1.7, 17.14], [5.805, 10.36, 20.796], [9.688, 1.638, 18.948], [2.03, 3.357, 22.181], [5.812, 6.856, 20.782], [4.452, 6.904, 16.888], [2.844, 2.813, 15.142], [4.456, 7.204, 13.537], [1.557, 3.89, 13.76], [3.572, 0.711, 14.807], [1.503, 6.466, 17.574], [7.168, 1.594, 18.818], [7.174, 7.142, 11.007], [0.132, 2.448, 13.821], [1.892, 10.366, 14.486], [3.11, 9.212, 11.716], [2.1, 8.859, 18.114], [8.595, 6.598, 15.136], [5.958, 8.652, 16.531], [1.728, 9.168, 12.942]]}, "structure_after_r2SCAN": {"cell_angstrom": [10.5, 10.5, 28.0], "elements": "Si Si Si O Si O Si O O O O Si Si Si Si O O Si O Si Si O O Si O Si O O Si O O Si O Si O Si Si O Si Si Si O O O O O O O O Si O O O O Si O O O O O O O O O O O O O O O O O O Hf Hf O O O O O O O O O Hf O O O O O O O O Hf O O O Hf O Hf O O Hf O Hf Hf Hf O O O Hf O O Hf Hf O O Hf O O Hf Hf O O O Hf Hf O O Hf Hf O Hf O O O O Hf Hf O O Hf O O Eu Li O O O O Li Li Li Li O Li Eu O", "tags": "10111100011101110101110110100110100001000111000001010100100100000101011121111211211122212221211122121122112222222211222211212111121121211212122111111111111111", "positions_angstrom": [[0.878, 7.998, 13.697], [4.583, 10.281, 6.305], [4.406, 6.296, 10.603], [0.824, 1.421, 11.435], [9.122, 8.853, 12.063], [8.338, 3.774, 10.275], [7.96, 3.932, 8.69], [3.571, 0.845, 5.547], [2.392, 4.998, 7.809], [4.864, 2.53, 13.834], [5.732, 6.938, 9.85], [5.988, 8.982, 12.817], [2.43, 1.911, 6.064], [4.502, 0.971, 13.474], [4.42, 3.413, 10.348], [2.866, 0.616, 9.925], [4.439, 0.126, 7.908], [0.57, 5.065, 13.548], [9.932, 1.533, 7.563], [8.774, 4.059, 11.797], [9.702, 1.2, 11.41], [4.769, 8.406, 11.947], [4.771, 2.489, 9.086], [2.402, 1.535, 11.18], [4.372, 4.887, 9.789], [3.667, 1.329, 8.709], [3.02, 6.881, 10.0], [2.744, 3.464, 5.636], [8.448, 7.494, 6.862], [7.475, 8.65, 12.094], [5.515, 3.197, 11.468], [3.612, 7.319, 6.592], [1.406, 6.461, 13.438], [7.721, 10.218, 6.123], [0.664, 5.128, 5.943], [2.115, 6.365, 8.64], [6.062, 6.389, 8.33], [9.182, 2.491, 12.27], [2.249, 4.91, 6.184], [8.604, 1.15, 8.417], [9.87, 1.815, 5.959], [2.896, 3.043, 10.88], [9.857, 8.46, 10.674], [8.56, 6.306, 10.219], [9.361, 3.34, 5.622], [0.924, 1.578, 5.494], [7.606, 2.42, 8.232], [9.434, 7.773, 8.14], [8.337, 8.736, 5.821], [9.739, 7.158, 9.617], [4.711, 6.505, 7.47], [5.8, 0.109, 13.041], [7.852, 10.403, 7.736], [9.385, 10.43, 12.35], [9.651, 4.77, 6.366], [9.295, 4.494, 7.938], [0.663, 6.393, 9.352], [6.132, 10.405, 5.778], [3.072, 6.178, 5.536], [7.588, 4.583, 12.788], [4.128, 8.732, 6.006], [7.008, 7.414, 7.556], [8.808, 6.131, 6.031], [6.715, 4.896, 8.32], [2.352, 7.602, 7.602], [9.752, 7.999, 13.307], [8.712, 0.802, 5.38], [0.914, 8.368, 15.293], [2.51, 1.845, 7.691], [9.056, 0.951, 9.961], [4.682, 5.806, 12.157], [10.1, 4.894, 12.246], [8.467, 1.529, 22.513], [3.188, 6.925, 18.405], [8.342, 10.258, 18.389], [10.199, 5.172, 14.949], [5.946, 8.25, 14.266], [8.437, 3.28, 20.558], [1.615, 3.621, 17.133], [9.475, 6.813, 16.861], [0.782, 8.515, 22.586], [4.367, 8.509, 19.002], [9.597, 5.004, 18.816], [4.05, 4.978, 18.774], [4.591, 5.017, 21.043], [8.47, 8.522, 22.522], [8.434, 10.268, 20.566], [9.675, 8.464, 18.935], [5.711, 3.271, 20.746], [3.221, 1.522, 22.525], [8.44, 6.779, 20.557], [4.425, 1.574, 18.963], [0.467, 6.774, 20.757], [3.1, 3.128, 18.453], [5.196, 4.925, 14.949], [1.99, 1.307, 18.172], [3.222, 8.512, 22.513], [7.181, 6.77, 22.139], [4.582, 10.357, 17.045], [9.847, 5.026, 21.044], [7.011, 6.47, 16.58], [6.798, 3.243, 16.883], [7.175, 3.275, 22.139], [3.188, 6.751, 20.565], [8.114, 6.74, 18.408], [3.314, 10.244, 18.499], [9.847, 8.52, 21.056], [3.181, 10.274, 20.568], [3.182, 3.262, 20.559], [3.22, 5.008, 22.519], [9.848, 1.523, 21.051], [0.78, 1.523, 22.581], [0.778, 5.023, 22.577], [7.178, 10.272, 22.147], [5.68, 4.292, 13.11], [4.282, 3.033, 16.882], [0.459, 3.273, 20.76], [1.932, 10.269, 22.156], [6.032, 8.518, 22.57], [0.46, 10.27, 20.773], [8.147, 3.303, 18.462], [5.623, 5.05, 16.882], [6.026, 5.022, 22.568], [1.001, 1.457, 15.283], [8.468, 5.03, 22.51], [0.079, 5.004, 16.952], [5.843, 1.486, 17.282], [9.518, 3.202, 16.924], [7.18, 0.083, 16.707], [1.93, 6.765, 22.15], [0.329, 8.316, 17.178], [3.31, 0.91, 12.347], [4.59, 1.522, 21.049], [9.974, 10.222, 17.067], [6.028, 1.528, 22.572], [6.987, 5.032, 18.665], [7.214, 8.526, 18.356], [4.598, 8.516, 21.046], [0.292, 1.608, 17.11], [5.706, 10.272, 20.762], [9.628, 1.544, 18.919], [1.931, 3.269, 22.148], [5.713, 6.767, 20.748], [4.38, 6.775, 16.881], [2.88, 2.752, 15.098], [4.361, 7.178, 13.469], [1.525, 3.776, 13.684], [3.646, 0.596, 14.78], [1.419, 6.382, 17.61], [7.111, 1.501, 18.802], [7.182, 7.104, 10.972], [0.17, 2.301, 13.757], [1.94, 10.275, 14.463], [3.048, 9.111, 11.566], [2.073, 8.778, 18.008], [8.545, 6.413, 15.136], [5.879, 8.555, 16.47], [1.778, 9.056, 12.951]]}, "run_times": ["melt and quench of 2 cells with the learned potential PET-MAD, 64 runs (158 atoms): 2,385 to 8,023 s each on 4 vCPUs (AMD EPYC, Intel Xeon).", "r²SCAN relaxation in VASP, 128 runs (158 atoms): 841 to 3,343 s each on 16 vCPUs (AMD EPYC, Intel Xeon).", "HSE06 single point in VASP, 4 runs (158 atoms): 1,158 to 1,667 s each on 16 vCPUs (AMD EPYC, Intel Xeon)."]}